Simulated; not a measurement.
{"formula": "MoSe2", "space_group": "P6_3/mmc", "property": "a dopant's or impurity's charge states, levels and formation energy", "of": {"defect": "interstitial Ni"}, "series": ["Guests between the atoms in MoSe2 (P6_3/mmc)", "Ni between the atoms in different crystals"], "results": {"r²SCAN+rVV10": {"method": {"name": "r²SCAN+rVV10 supercell at one k-point, searched from several starting structures in PBEsol, corrected for its size, and set against HSE06's band edges, with the energies of the states that are stable or nearly so from a larger supercell of 114 atoms at four k-points", "program": "VASP 6.6.1 for the supercells and the alignment of the band edges, and our DFT code for the host's permittivities, gap in HSE06 and competing phases, with our own scripts for the search, the relaxations and the size correction", "known_error": "As it's run here, against 10 measured levels of interstitials (all in Si or Ge), this method was 0.08 eV off on average, or 7% of the gap (18% at worst), where guessing mid-gap is 27% off. Any that it didn't find in the gap (2) count as at its edge. That passed our mark. The tests of the method as it's run here weren't blind: the calculation, and our rules for which values count, were refined after results on those cases had been seen, though nothing was fitted to them. Formation energies were checked only for 8 interstitial 3d metals in Si, and were 0.43 eV (16%) from measured ones on average, and mostly too low.", "formation_energies": "They are VASP's, all raised by 0.02 eV, which is our DFT code's difference from it on single points at a charge of 0, each with its own elements. That is because VASP's PAW files here are lighter."}, "values": {"host_band_gap_in_HSE06_eV": 1.39, "stable_charges": [1, 0], "transition_levels": [{"charges": "+1/0", "above_valence_band_eV": 0.2, "below_conduction_band_eV": 1.2}], "formation_energy_with_fermi_level_at_valence_band_top_eV": {"+2": 1.2, "+1": 0.68, "0": 0.87}, "formation_energy_with_fermi_level_in_mid_gap_eV": 0.87, "growth_for_these_energies": {"favours_the_defect": "most", "chemical_potentials_from_elements_at_0_K_eV": {"Ni": 0.0}, "in_equilibrium_with": ["elemental Ni"]}, "unpaired_electrons": {"+1": 1, "0": 0}, "capture_of_a_carrier": {"check_of_the_relaxation_energy": {"method": "r²SCAN+rVV10 in VASP, on its own structures, corrected for each cell's size", "in_the_first_supercell_at_one_k_point_eV": 0.03, "in_114_atoms_with_four_k_points_eV": 0.03}, "charge_before": 1, "captures": "electron", "zero_phonon_line_eV": 1.2, "relaxation_energy_eV": 0.03, "mean_phonon_energy_meV": null, "huang_rhys_factor": null, "classical_barrier_to_nonradiative_capture_eV": null, "emission_peak_if_radiative_eV": 1.16, "emission_width_at_300_K_eV": 0.1}}, "bader_charges": {"method": "Bader's partition of r²SCAN+rVV10's density in our DFT code, on VASP's structures and spins, in units of e. They are usually much smaller than formal charges.", "by_the_cell's_charge": {"+1": {"guest": 0.33, "nearest_neighbours": [{"element": "Mo", "count": 1, "mean_charge": 1.04, "in_the_perfect_crystal": 1.07}, {"element": "Se", "count": 4, "mean_charge": -0.55, "in_the_perfect_crystal": -0.53}]}, "0": {"guest": 0.24, "nearest_neighbours": [{"element": "Mo", "count": 1, "mean_charge": 1.03, "in_the_perfect_crystal": 1.07}, {"element": "Se", "count": 4, "mean_charge": -0.56, "in_the_perfect_crystal": -0.53}]}}}, "second_code": {"method": "Our DFT code repeated the stable states in r²SCAN+rVV10 as single points on VASP's structures and spins, with its own PAW files and its own energies of the elements. It then searched each for a lower electronic state, with the spin free and the atoms held. The structures, the band edges, any change in a larger supercell and any hydrogen-like estimate are taken from the first calculation, so those aren't checked.", "levels_above_valence_band": {"(+1/0)": {"VASP_eV": 0.2, "dft_eV": 0.22, "difference_as_percent_of_the_gap": 1.4}}, "formation_energy_from_the_elements_in_mid_gap": {"VASP_eV": 0.86, "dft_eV": 0.87, "difference_as_percent": 1.9}, "search_by_charge": {"+1": "It found no state more than 0.05 eV lower.", "0": "It found no state more than 0.05 eV lower."}}, "g0w0": {"method": "Our DFT code ran G₀W₀ from r²SCAN, without spin–orbit coupling, on the host's own cell, with a k-mesh of 5×5×2, and on the defect's closed shells, with the supercell's 54 sites and one k-point. A closed shell's quasiparticle gives the level with the atoms held, and our own code corrects that for the cell's size, taking its charge as a point. It also adds the change that treating the layers as dielectric slabs makes to r²SCAN+rVV10's level in that cell. VASP's energy of the relaxation that follows is added where an electron leaves, and subtracted where one arrives. A level that takes several electrons at once is the mean of its steps. These levels weren't converged in the cell's size or checked against measurements, and a d or f level can depend strongly on the functional from which G₀W₀ starts.", "host's_gap_eV": 1.3, "levels": {"(+1/0)": {"r²SCAN+rVV10's_level_as_percent_of_HSE06's_gap": 14, "G₀W₀'s_level_above_its_valence_band_eV": 0.09, "as_percent_of_its_gap": 7, "steps": [{"from_charge": 0, "to_charge": 1, "G₀W₀'s_level_with_the_atoms_held_eV": 0.08, "r²SCAN+rVV10's_relaxation_energy_eV": 0.03, "change_in_a_larger_supercell_eV": -0.02}]}}}}, "HSE06": {"method": {"name": "HSE06 supercell at one k-point, with the atoms relaxed from where r²SCAN+rVV10 left them after a search in PBEsol, and also from where the other hybrid did, and corrected for its size, with r²SCAN+rVV10's changes of energy in a larger supercell of 114 atoms at four k-points", "program": "Our DFT code, after the semilocal runs in VASP 6.6.1, with our own scripts for the search, the relaxations and the size correction", "known_error": "As it's run here, against 9 measured levels of interstitials (all in Si or Ge), this method was 0.13 eV off on average, or 12% of the gap (28% at worst), where guessing mid-gap is 26% off. Any that it didn't find in the gap (2) count as at its edge. That missed our pass mark, since it lacked over a fifth of the levels. It gave no value for 1 more. The tests of the method as it's run here weren't blind: the calculation, and our rules for which values count, were refined after results on those cases had been seen, though nothing was fitted to them."}, "values": {"host_band_gap_eV": 1.41, "stable_charges": [1, 0], "transition_levels": [{"charges": "+1/0", "above_valence_band_eV": 0.57, "below_conduction_band_eV": 0.85}], "capture_of_a_carrier": {"check_of_the_relaxation_energy": {"method": "r²SCAN+rVV10 in VASP, on its own structures, corrected for each cell's size", "in_the_first_supercell_at_one_k_point_eV": 0.03, "in_114_atoms_with_four_k_points_eV": 0.03}, "charge_before": 1, "captures": "electron", "zero_phonon_line_eV": 0.85, "relaxation_energy_eV": 0.16, "mean_phonon_energy_meV": 26, "huang_rhys_factor": 6.1, "classical_barrier_to_nonradiative_capture_eV": 0.75, "emission_peak_if_radiative_eV": 0.69, "emission_width_at_300_K_eV": 0.22}}}, "DD-RSH-CAM": {"method": {"name": "DD-RSH-CAM supercell at one k-point, with the atoms relaxed from where r²SCAN+rVV10 left them after a search in PBEsol, and also from where the other hybrid did, and corrected for its size, with r²SCAN+rVV10's changes of energy in a larger supercell of 114 atoms at four k-points", "program": "Our DFT code, after the semilocal runs in VASP 6.6.1, with our own scripts for the search, the relaxations and the size correction", "known_error": "As it's run here, against 9 measured levels of interstitials (all in Si or Ge), this method was 0.23 eV off on average, or 20% of the gap (54% at worst), and mostly too high, where guessing mid-gap is 26% off. Any that it didn't find in the gap (2) count as at its edge. That missed our pass mark, since it lacked over a fifth of the levels. It gave no value for 1 more. The tests of the method as it's run here weren't blind: the calculation, and our rules for which values count, were refined after results on those cases had been seen, though nothing was fitted to them."}, "values": {"host_band_gap_eV": 1.38, "stable_charges": [2, 1, 0], "further_charges_may_be_stable": true, "transition_levels": [{"charges": "+2/+1", "above_valence_band_eV": 0.65, "below_conduction_band_eV": 0.73}, {"charges": "+1/0", "above_valence_band_eV": 1.11, "below_conduction_band_eV": 0.28}], "capture_of_a_carrier": {"charge_before": 2, "captures": "electron", "zero_phonon_line_eV": 0.73, "relaxation_energy_eV": 0.01, "mean_phonon_energy_meV": null, "huang_rhys_factor": null, "classical_barrier_to_nonradiative_capture_eV": null, "emission_peak_if_radiative_eV": 0.72, "emission_width_at_300_K_eV": 0.05}}}}, "agreement": "The functionals r²SCAN+rVV10, HSE06 and DD-RSH-CAM agree that this defect can turn positive (a donor level), but not on its charges: in r²SCAN+rVV10 and HSE06 it is stable at a charge of +1 and 0; in DD-RSH-CAM at +2, +1 and 0. A level counts here however deep it is, and needn't dope the crystal. Further charges may be stable in DD-RSH-CAM. The one level that can be compared is (+1/0): r²SCAN+rVV10, HSE06 and DD-RSH-CAM put it 14%, 40% and 80% of the way up their gaps, and differ by 66% of the gap. These results aren't independent: the hybrids start from r²SCAN+rVV10's structures and spins, or from each other's, and try no other charge, and r²SCAN+rVV10 takes HSE06's band edges.", "formation_energy_from_the_elements_in_mid_gap": {"about": "The guest comes from its element at 0 K, and any atom that it replaces returns to its own, so no compound limits their chemical potentials. The Fermi level is in the middle of HSE06's gap, and each method has its own lowest charge there. The elements have r²SCAN's structures and magnetic orders in each method, but for weak moments and moves worth under 0.05 eV, and any change that r²SCAN found in a larger supercell is added in each. Unless it's noted otherwise, the r²SCAN and rev-vdW-DF2 values are VASP's, shifted by our DFT code's difference from it on single points in r²SCAN. The HSE06 value comes from the same code and supercells as its levels, with no dispersion forces. The rev-vdW-DF2 value comes from single points in VASP on r²SCAN's structures and spins, at each charge within 0.5 eV of the lowest in r²SCAN. HSE06's and rev-vdW-DF2's formation energies haven't been checked against measurements. HSE06's value rests on elemental Ni, and a hybrid is poorly suited to a magnetic metal.", "r²SCAN+rVV10": {"program": "VASP, shifted towards our DFT code", "charge": 0, "energy_eV": 0.87}, "HSE06": {"program": "our DFT code", "charge": 0, "energy_eV": 0.88, "by_charge_with_fermi_level_at_valence_band_top_eV": {"+1": 0.32, "0": 0.88}}, "rev-vdW-DF2": {"program": "VASP, shifted towards our DFT code", "charge": 0, "energy_eV": 0.88}, "agreement": {"on_the_sign": "they agree", "spread_eV": 0.01, "spread_as_percent_of_the_mean_size": 1}}, "explaining_quantities": {"about": "These are for the first supercell, and the charges that came out stable, except those whose energy is only an estimate. Each functional relaxes from the last one's structure, and stops once it's predicted to gain under 8 meV more (16 in r²SCAN, after its first step), so distances may be a few hundredths of an Å off its own minimum, or still the last one's. One k-point can split bonds that should be equal, by as much as 6% for a soft centre in a narrow gap, and so a splitting of that size doesn't show a real distortion. A guest's move off its site may be false too. Orbitals are Kohn–Sham ones at the supercell's one k-point, which misses the band edges, and count from that functional's own valence-band top with no correction for the cell's charge, so they aren't transition levels. The nearest atoms needn't all be bonded.", "host_band_edges_on_r²SCAN+rVV10's_structure_with_the_mean_potentials_aligned": {"r²SCAN+rVV10": {"valence_band_top_eV": 0.0, "conduction_band_bottom_eV": 0.98}, "HSE06": {"valence_band_top_eV": -0.24, "conduction_band_bottom_eV": 1.15}}, "host_static_permittivity_in_r²SCAN_principal_values": [6.8, 16.4, 16.4], "r²SCAN+rVV10": {"moments_and_shares": "within VASP's atomic spheres", "by_charge": {"+1": {"no_atom_moved_in_this_functional": true, "nearest_atoms_Å": {"Se": [2.23, 2.24, 2.25, 2.25], "Mo": [2.66]}, "largest_move_of_a_host_atom_Å": 0.1, "the_cell's_moment_μB": 1, "moment_on_the_guest_μB": 0.39, "highest_filled_orbital": {"eV": -0.19, "percent_on_the_guest": 9}, "lowest_empty_orbital": {"eV": 0.1, "percent_on_the_guest": 29}}, "0": {"no_atom_moved_in_this_functional": true, "nearest_atoms_Å": {"Se": [2.24, 2.24, 2.26, 2.26], "Mo": [2.64]}, "largest_move_of_a_host_atom_Å": 0.12, "the_cell's_moment_μB": 0, "highest_filled_orbital": {"eV": 0.03, "percent_on_the_guest": 26}, "lowest_empty_orbital": {"eV": 1.24, "percent_on_the_guest": 2}}}}, "HSE06": {"moments_and_shares": "Hirshfeld's and Voronoi's, in our DFT code", "by_charge": {"+1": {"nearest_atoms_Å": {"Se": [2.27, 2.32, 2.32, 2.32], "Mo": [2.79]}, "largest_move_of_a_host_atom_Å": 0.14, "the_cell's_moment_μB": 1, "moment_on_the_guest_μB": 0.82, "highest_filled_orbital": {"eV": -0.26, "percent_on_the_guest": 1}, "lowest_empty_orbital": {"eV": 1.2, "percent_on_the_guest": 24}}, "0": {"no_atom_moved_in_this_functional": true, "nearest_atoms_Å": {"Se": [2.25, 2.26, 2.26, 2.27], "Mo": [2.64]}, "largest_move_of_a_host_atom_Å": 0.12, "the_cell's_moment_μB": 0, "highest_filled_orbital": {"eV": 0.05, "percent_on_the_guest": 21}, "lowest_empty_orbital": {"eV": 1.69, "percent_on_the_guest": 2}}}}, "DD-RSH-CAM": {"moments_and_shares": "Hirshfeld's and Voronoi's, in our DFT code", "by_charge": {"+2": {"nearest_atoms_Å": {"Se": [2.52, 2.52, 2.53, 2.53, 2.54, 2.54]}, "largest_move_of_a_host_atom_Å": 0.05, "the_cell's_moment_μB": 2, "moment_on_the_guest_μB": 1.74, "highest_filled_orbital": {"eV": -0.25, "percent_on_the_guest": 0}, "lowest_empty_orbital": {"eV": 1.24, "percent_on_the_guest": 11}}, "+1": {"nearest_atoms_Å": {"Se": [2.3, 2.35, 2.36, 2.36], "Mo": [2.83]}, "largest_move_of_a_host_atom_Å": 0.19, "the_cell's_moment_μB": 1, "moment_on_the_guest_μB": 0.96, "highest_filled_orbital": {"eV": -0.24, "percent_on_the_guest": 0}, "lowest_empty_orbital": {"eV": 1.44, "percent_on_the_guest": 7}}, "0": {"nearest_atoms_Å": {"Se": [2.31, 2.33, 2.34, 2.34], "Mo": [2.76]}, "largest_move_of_a_host_atom_Å": 0.15, "the_cell's_moment_μB": 0, "moment_on_the_guest_μB": 0.91, "highest_filled_orbital": {"eV": 0.99, "percent_on_the_guest": 6}, "lowest_empty_orbital": {"eV": 1.65, "percent_on_the_guest": 1}}, "-1": {"is_settled": false, "nearest_atoms_Å": {"Se": [2.55, 2.56, 2.56, 2.56, 2.57, 2.57]}, "largest_move_of_a_host_atom_Å": 0.13, "the_cell's_moment_μB": 1, "moment_on_the_guest_μB": -0.96, "highest_filled_orbital": {"eV": 0.72, "percent_on_the_guest": 1}, "lowest_empty_orbital": {"eV": 1.51, "percent_on_the_guest": 4}}}}}, "structure": {"host": {"relaxed_in": "r²SCAN+rVV10", "relaxed_by": "our DFT code", "cell": {"a": 3.305, "c": 13.093}, "sites": [["Mo", "2c", "1/3", "2/3", 0.25], ["Se", "4f", "1/3", "2/3", 0.6234]], "starting_structure": "a calculated one from the Materials Project"}, "defect_in_r²SCAN+rVV10": {"supercell_vectors_Å": [[9.916, 0.0, 0.0], [4.958, 8.588, 0.0], [0.0, 0.0, 13.093]], "the_16_nearest_atoms_from_the_guest_by_charge_Å": {"+1": [["Se", 0.01, 0.0, -2.23], ["Se", -1.73, -1.0, 1.03], ["Se", 0.02, 2.01, 1.02], ["Se", 1.75, -0.99, 1.03], ["Mo", 0.0, 0.0, 2.66], ["Se", -3.3, 0.0, -2.16], ["Se", -1.65, -2.86, -2.16], ["Se", -1.64, 2.87, -2.16], ["Se", 0.01, -3.81, 1.05], ["Se", -3.29, 1.92, 1.05], ["Se", 1.67, -2.86, -2.16], ["Se", 1.66, 2.87, -2.16], ["Se", 3.31, 0.0, -2.16], ["Se", 3.32, 1.92, 1.05], ["Mo", -1.66, 2.87, 2.71], ["Mo", -3.31, 0.01, 2.71]], "0": [["Se", 0.02, 0.01, -2.24], ["Se", -1.73, -1.0, 1.0], ["Se", 0.03, 2.02, 1.0], ["Se", 1.77, -0.99, 1.0], ["Mo", 0.02, 0.0, 2.64], ["Se", -3.28, 1.92, 1.05], ["Se", 0.03, -3.81, 1.05], ["Se", -3.28, 0.0, -2.21], ["Se", -1.63, -2.86, -2.21], ["Se", -1.63, 2.87, -2.21], ["Se", 1.68, -2.86, -2.21], ["Se", 1.67, 2.87, -2.21], ["Se", 3.34, 1.92, 1.05], ["Se", 3.33, 0.0, -2.21], ["Mo", -3.3, 0.02, 2.72], ["Mo", -1.64, 2.87, 2.71]]}}}, "notes": {"on all the methods": ["Charges from +4 to −2 were calculated, in a supercell of 54 atoms whose images lie 9.9 Å apart. There, at one mean-value k-point, away from Γ, VASP relaxed 76 defect structures with PBEsol, and then, with r²SCAN+rVV10, the best at each charge that the defect held. A relaxation stops, often at its first step in the second functional, once it is predicted to gain under 4 meV more in the first or 8 meV in the second (16 after its first step), and that gain is counted. One that runs out of steps may have up to 50 meV left. The size correction (after Kumagai and Oba) uses a static permittivity of 6.8 to 16.4 by axis. That correction takes the crystal as uniform, and served for the search's comparisons of sites, structures and spins in PBEsol and r²SCAN+rVV10, and for relaxation energies. For the formation energies and levels it was then replaced, in each functional and supercell, by a like correction for a Gaussian charge in a stack of dielectric slabs, one for each layer, with 0.6 Å of vacuum between them and the same overall permittivities. That includes a dipole across the nearest gap between layers, whose size was matched to the far atoms' potentials. None of the tests against measurements used the slabs. Of the structures in PBEsol, 36 began from random places, at charges of +2, +1 and 0, and eight of these came to no usable end. Where PBEsol left other forms near the best there, the lowest few were relaxed in r²SCAN+rVV10 too. Last, seven in PBEsol began from the best structure of a nearby charge. That stage found no clearly lower state that is counted.", "Only its likeliest places and some random ones were calculated, so a lower one may have been missed.", "A guest that takes a host atom's site, and leaves that atom between the others, can count as this defect too, but the search often misses such forms. The values aren't compared with those of the two as separate defects, which may cost less.", "Only the nearest neighbours are listed, so longer bonds may be left out.", "Every value leaves out spin–orbit coupling, which in r²SCAN+rVV10 hardly changes the host's gap.", "The host was relaxed with its symmetry kept. On a coarser k-mesh that both codes took, VASP's gap with the supercell's PAW files differs from our DFT code's in HSE06 by −0.001 eV (−0.1%), and in DD-RSH-CAM by +0.014 eV (+1.0%).", "DD-RSH-CAM's share of exact exchange comes from the electronic permittivity in r²SCAN, and wasn't made self-consistent. Fitted to the screening in the random-phase approximation on r²SCAN's bands, its inverse range is 1.35 Å⁻¹.", "The search can still miss a lower structure. In 91 settled defects of a random sample, twelve further random starting structures at each charge that they held lowered the least energy at some Fermi level by over 0.1 eV in 11, in r²SCAN's first supercell. The median of those falls was 0.4 eV (17% of the gap), and the largest 1.9 eV. Counting unstable charges too, 27 of 424 states fell by over 0.1 eV. This record's values include no such further random structures.", "To scale any error here, 0.1 eV is 7.2% of this crystal's gap in HSE06. The tests and other runs of ours that the methods' notes cite mostly used earlier builds of the programs."], "on r²SCAN+rVV10": ["Aligned by the mean electrostatic potential, HSE06's valence-band top lies 0.24 eV below r²SCAN+rVV10's, and its conduction-band bottom 0.18 eV above r²SCAN+rVV10's, whose gap is 0.98 eV with the supercell's settings. Unless it is said below, a deep level stays put while those edges move, so its depth changes by that edge's shift.", "With r²SCAN+rVV10, VASP also relaxed the states that are stable or nearly so in a larger supercell, of 114 atoms whose images lie 14.4 Å apart, and corrected them likewise. That changed their energies by +0.01 eV at +1 and −0.02 eV at 0. In that cell they and the perfect crystal were last relaxed with four k-points in place of one, which by itself changed their energies by up to 0.01 eV. The results include those changes, while the structures and the relaxation that follows a capture are the first cell's. Any other charge takes the change of the nearest one that was repeated. Counting from the valence-band top, the first cell alone gave (+1/0) at 0.22 eV.", "At a charge of +1, with one unpaired electron and 33% of the atoms' spin on one Ni, it has 4 Se at 2.23 to 2.25 Å and 1 Mo at 2.66 Å. At a charge of 0, it has 4 Se at 2.24 to 2.26 Å and 1 Mo at 2.64 Å.", "At a charge of +1 the defect can capture an electron from the conduction-band bottom, which frees 1.20 eV. The atoms then move, by 1.7 amu^½ Å in mass-weighted distance, and give 0.03 eV to phonons, so the emission peaks at 1.16 eV. They relax too little within the cell for the phonons' energy to be told from noise, but by a classical estimate the band is 0.10 eV wide at half its height at 300 K. As it came, that energy is 25 meV, for a Huang–Rhys factor of 1.3, which is only for information. The two states' parabolas cross 10.7 eV up, which is the classical barrier to capture without light. Any error in HSE06's gap passes into these energies. This isn't the light of a transition within Ni's own d or f shells, which wasn't calculated. With so little relaxation the barrier can't be told from noise either. In our tests of an earlier version of this method in GaN, emission peaks were 0.15 to 0.9 eV too low, or 4 to 26% of its gap.", "Each layer's mean position in its plane was held, since in a supercell one defect can make whole layers slide, as it couldn't in a large crystal. Where Ni has a partly filled d or f shell, its levels are less sure, since r²SCAN misplaces such a shell.", "With the Fermi level at the valence-band top, the formation energy is 3.33 eV at a charge of −1 and 5.04 eV at −2. By these runs those charges are never stable, and in a larger cell the defect may not keep them.", "At a charge of +2, where it isn't stable, the last carriers may be the band's own, which only so small a cell holds near the defect. The level (+1/0) lies inside r²SCAN's own valence band, and would leave the gap if it moved with that edge to HSE06's.", "The chemical potentials rest on energies at 0 K in r²SCAN+rVV10, by our DFT code, of the elements, the host and any competing phases, each relaxed within its symmetry and searched for lower magnetic states in small cells. Those phases were picked from lists of known and predicted crystals by earlier calculations and learned potentials' estimates, so one may have been missed. Unmeasured cells that seem to be only the host with a little of the guest weren't counted."], "on HSE06": ["Our DFT code then relaxed the perfect cell and six of the defect's structures in HSE06, on the same lattice but without dispersion forces. The perfect cell's atoms moved by up to 0.02 Å, which gained 0.16 eV, and the defect's structures were given the same moves beforehand. The valence-band top and the gap of 1.41 eV are HSE06's by our DFT code for the crystal's own cell, whose atoms were relaxed likewise, but on a k-mesh and with its symmetry kept. That widened the gap by 0.02 eV.", "At each structure's end our DFT code searched for a lower electronic state, with the net spin free. The atoms were held in that search, so it can miss a state that is lower only once they have moved. At a charge of −2 that search didn't finish.", "At a charge of 0 the defect was also relaxed from the structure and spin that it has in DD-RSH-CAM, which gave no clearly lower state that it holds tightly.", "With r²SCAN+rVV10, VASP also relaxed the states that are stable or nearly so in a larger supercell, of 114 atoms whose images lie 14.4 Å apart, and corrected them likewise. That changed their energies by +0.01 eV at +1 and −0.02 eV at 0. In that cell they and the perfect crystal were last relaxed with four k-points in place of one, which by itself changed their energies by up to 0.01 eV. HSE06 wasn't run in that cell, and its energies at those charges are given the same changes. Any other charge takes the change of the nearest one that was repeated.", "As the Fermi level rises through the gap, the defect's charge goes from +1 to 0. (+1/0) lies 0.57 eV above the valence-band top and 0.85 eV below the conduction-band bottom. No negative state was found to be stable in the gap.", "Counting from the valence-band top, the study from r²SCAN+rVV10's energies, in HSE06's gap of 1.39 eV on r²SCAN's structure, has (+1/0) at 0.20 eV.", "At a charge of +1, with one unpaired electron and 59% of the atoms' spin on one Ni, it has 4 Se at 2.27 to 2.32 Å. At a charge of 0, it has 4 Se at 2.26 Å and 1 Mo at 2.64 Å.", "The defect's own relaxation in HSE06 gained 0.01 eV at +2, 0.11 eV at +1, 0.00 eV at 0, 0.16 eV at −1 and 0.00 eV at −2.", "At a charge of +1 the defect can capture an electron from the conduction-band bottom, which frees 0.85 eV. The atoms then move, by 2.4 amu^½ Å in mass-weighted distance, and give 0.16 eV to phonons, so the emission peaks at 0.69 eV. By the forces that set off that motion, the phonons' mean energy is 26 meV, and so the Huang–Rhys factor is 6.1. That makes the band 0.15 eV wide at half its height in the cold, and 0.22 eV at 300 K. The two states' parabolas cross 0.75 eV up, which is the classical barrier to capture without light. Any error in HSE06's gap passes into these energies. Stiff modes rule the phonons' mean energy, so the Huang–Rhys factor is a lower bound. This isn't the light of a transition within Ni's own d or f shells, which wasn't calculated. This hybrid's light, as it's calculated here, wasn't checked against measurement.", "Each layer's mean position in its plane was held, since in a supercell one defect can make whole layers slide, as it couldn't in a large crystal. Where Ni has a partly filled d or f shell, its levels are less sure, since its starting structures and spins come from semilocal functionals, and a hybrid too can misplace such a shell."], "on DD-RSH-CAM": ["Our DFT code then relaxed the perfect cell and six of the defect's structures in DD-RSH-CAM, on the same lattice but without dispersion forces. The perfect cell's atoms moved by up to 0.02 Å, which gained 0.14 eV, and the defect's structures were given the same moves beforehand. The valence-band top and the gap of 1.38 eV are DD-RSH-CAM's by our DFT code for the crystal's own cell, whose atoms were relaxed likewise, but on a k-mesh and with its symmetry kept. That widened the gap by 0.02 eV. DD-RSH-CAM's share of exact exchange falls from 100% at short range to 8% at long range, which is the inverse of the crystal's electronic permittivity, and is half way between at 0.4 Å. Where a band edge is made of d levels whose shell isn't full, DD-RSH-CAM's gap can be far too wide: by 1 to 3 eV in the monoxides from MnO to NiO (Liu et al., 2020, J. Phys.: Condens. Matter 32, 015502). In our tests it is 0.7 eV too wide in TiO₂, whose shell is empty, and in LiCoO₂, whose cobalt has no moment, it is 6.5 eV where HSE06 gives 4.2.", "A charge of −1 isn't counted, since its last carriers may belong to the host, and stay near the defect only in so small a cell. But it may be a real state of the defect.", "At each structure's end our DFT code searched for a lower electronic state, with the net spin free. The atoms were held in that search, so it can miss a state that is lower only once they have moved. At a charge of 0 the state that counts is that search's, with opposed moments and no net spin, and lies 0.62 eV below the state with no net spin from which the search began, which is part of its gain on relaxing. At a charge of −2 that search didn't finish.", "At a charge of 0 the defect was also relaxed from the structure and spin that it has in HSE06, which gave no clearly lower state that it holds tightly.", "With r²SCAN+rVV10, VASP also relaxed the states that are stable or nearly so in a larger supercell, of 114 atoms whose images lie 14.4 Å apart, and corrected them likewise. That changed their energies by +0.01 eV at +1 and −0.02 eV at 0. In that cell they and the perfect crystal were last relaxed with four k-points in place of one, which by itself changed their energies by up to 0.01 eV. DD-RSH-CAM wasn't run in that cell, and its energies at those charges are given the same changes. Any other charge takes the change of the nearest one that was repeated.", "As the Fermi level rises through the gap, the defect's charge seems to go from +2 to +1, then 0, then −1. (+2/+1) lies 0.65 eV above the valence-band top and 0.73 eV below the conduction-band bottom. (+1/0) lies 1.11 eV above the valence-band top and 0.28 eV below the conduction-band bottom. (0/−1) isn't settled, and came out 1.33 eV above the valence-band top and 0.05 eV below the conduction-band bottom.", "Counting from the valence-band top, the study from r²SCAN+rVV10's energies, in HSE06's gap of 1.4 eV, has (+1/0) at 0.20 eV. That puts (+1/0) 1.20 eV below HSE06's conduction-band bottom.", "At a charge of +2, with two unpaired electrons and 77% of the atoms' spin on one Ni, it has 6 Se at 2.53 Å. At a charge of +1, with one unpaired electron and 70% of the atoms' spin on one Ni, it has 4 Se at 2.30 to 2.36 Å. At a charge of 0, it has 4 Se at 2.31 to 2.34 Å and 1 Mo at 2.76 Å. At a charge of −1, with one unpaired electron and 68% of the atoms' spin on one Ni and four Mo, it has 6 Se at 2.56 Å.", "The defect's own relaxation in DD-RSH-CAM gained 0.06 eV at +2, 0.27 eV at +1, 0.62 eV at 0, 0.32 eV at −1 and 0.00 eV at −2.", "At a charge of +2 the defect can capture an electron from the conduction-band bottom, which frees 0.73 eV. The atoms then rearrange, by 15.2 amu^½ Å in mass-weighted distance, and give 0.01 eV to phonons, so the emission peaks at 0.72 eV. An atom moves by 1.5 Å or more, even to the nearest copy of the final structure. They relax too little within the cell for the phonons' energy to be told from noise, but by a classical estimate the band is 0.05 eV wide at half its height at 300 K. Any error in DD-RSH-CAM's gap passes into these energies. One pair of parabolas doesn't describe so long a move, so the phonons' energy, the Huang–Rhys factor and the barrier can't be trusted. This isn't the light of a transition within Ni's own d or f shells, which wasn't calculated. With so little relaxation the barrier can't be told from noise either. This hybrid's light, as it's calculated here, wasn't checked against measurement. This capture's relaxation rests on one k-point in the first supercell, and has no usable check on more. ", "Each layer's mean position in its plane was held, since in a supercell one defect can make whole layers slide, as it couldn't in a large crystal. Where Ni has a partly filled d or f shell, its levels are less sure, since its starting structures and spins come from semilocal functionals, and a hybrid too can misplace such a shell."]}, "run_times": ["HSE06 single point, with a search for lower states, in our DFT code, 2 runs (54 to 55 atoms): 309 to 895 s each on 8 vCPUs (Intel Xeon).", "HSE06 relaxation, with a search for lower states, in our DFT code, 7 runs (54 to 55 atoms): 310 to 7,786 s each on 8 vCPUs (AMD EPYC, Intel Xeon).", "HSE06 band edges of the host in our DFT code, 2 runs (6 atoms): 7 to 11 s each on 16 vCPUs (Intel Xeon).", "HSE06 relaxation of the host's own cell in our DFT code (6 atoms): 10 s on 8 vCPUs (AMD EPYC).", "DD-RSH-CAM single point, with a search for lower states, in our DFT code (54 atoms): 502 s on 8 vCPUs (AMD EPYC).", "DD-RSH-CAM relaxation, with a search for lower states, in our DFT code, 7 runs (54 to 55 atoms): 412 to 10,543 s each on 8 vCPUs (AMD EPYC, Intel Xeon).", "DD-RSH-CAM band edges of the host in our DFT code, 2 runs (6 atoms): 12 to 14 s each on 16 vCPUs (Intel Xeon).", "DD-RSH-CAM relaxation of the host's own cell in our DFT code (6 atoms): 13 s on 8 vCPUs (AMD EPYC).", "DD-RSH-CAM single point, with a search for lower states, in our DFT code (55 atoms): 62 s on one H100.", "DD-RSH-CAM relaxation, with a search for lower states, in our DFT code (55 atoms): 73 s on one H100.", "HSE06 single point of a reference in our DFT code (1 atoms): 94 s on 8 vCPUs (AMD EPYC).", "r²SCAN+rVV10 single point, with a search for lower states, in our DFT code, 3 runs (54 to 55 atoms): 131 to 295 s each on 8 vCPUs (AMD EPYC, Intel Xeon).", "r²SCAN+rVV10 single point of a reference in our DFT code (1 atoms): 5 s on 8 vCPUs (AMD EPYC).", "G₀W₀ of the host in our DFT code (6 atoms): 20 s on 16 vCPUs (AMD EPYC).", "G₀W₀ of a doped supercell in our DFT code (55 atoms): 74 s on 16 vCPUs (Intel Xeon)."]}